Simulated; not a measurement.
{"formula": "LaCu3Ru4O12", "space_group": "Im-3", "property": "surface energy and work function", "of": {"face": "(1 1 0)", "terminations": ["2 O, with O at 0.20 Å beneath it as cut", "2 O, with O at 0.91 Å beneath it as cut"]}, "method": {"name": "r²SCAN on a slab", "program": "dft", "known_error": "In our r²SCAN tests on four faces of Fe and Ni, work functions were 0.25 to 1.0 eV too low, and Fe's mean surface energy matched measurement; other magnets' are untested."}, "notes": ["Those differ slightly, which adds to the error of any difference between the runs, and can by itself fail a check.", "The slab was started in the crystal's magnetic order, and no other was tried at the face.", "The surface stress is rough: in our test on one face of a metal, it went from 0.8 to 1.9 N/m with the mesh and the thickness.", "The moments are sizes, for each element's outermost atoms, however deep those lie. Each is within a sphere whose radius is about 0.4 of its atom's shortest bond, so a change in that bond at the face changes the value by that alone.", "The cut breaks 10.1 Ru–O (2.00 Å), 7.6 La–O (2.64 Å) and 2.5 Cu–O (1.93 Å) bonds per nm², for the two new faces together.", "The slab's two sides differ, so its energy and stress are their means, and any pair of numbers is in the order of the terminations.", "The slab is bare and stoichiometric. A learned potential (PET-OMat) chose its cut and starting positions, from which r²SCAN relaxed it, with its middle held. A reconstruction may have been missed, and no other thickness was tried.", "The remaining notes are on the crystal's structure and ground state.", "r²SCAN binds monovalent Cu in oxides too weakly against divalent Cu and the metal, by about 0.1 eV for each Cu atom in our test against measurement. So it makes Cu₂O unstable against CuO and Cu, though the real one is stable.", "Without a U, r²SCAN can turn an insulating oxide or halide with moments into a metal.", "r²SCAN can give a metal moments that are too large, or that the real one lacks, and can choose the wrong order."], "caution": "The crystal's structure or ground state is in some doubt; see the notes after the results.", "structure": {"cell": {"a": 7.471}, "sites": [["La", "2a", 0, 0, 0], ["Cu", "6b", 0, 0.5, 0.5], ["Ru", "8c", 0.25, 0.25, 0.25], ["O", "24g", 0, 0.1727, 0.3084]], "relaxed_in": "r²SCAN", "starting_structure": "a calculated one from the Materials Project", "slab": {"atoms": 40, "thickness_A": 10.6, "surface_cell": {"a": 6.47, "b": 6.47, "gamma": 109.5}}}, "values": {"mean_surface_energy_J_per_m2": 1.55, "work_function_eV": [4.54, 5.07], "mean_tensile_surface_stress_averaged_over_directions_N_per_m": 1.3, "outer_atoms_move_out_from_slab_middle_A": [{"O": 0.0}, {"O": -0.14}], "moment_within_spheres_of_topmost_atoms_μB": [{"Ru": 0.8, "Cu": 0.4}, {"Ru": 0.85, "Cu": 0.39}], "their_moment_within_spheres_in_the_crystal_μB": [{"Ru": 0.83, "Cu": 0.42}, {"Ru": 0.83, "Cu": 0.42}]}, "ground_state": {"method": "r²SCAN", "program": "dft", "energy_above_hull_meV_per_atom": 9, "magnetic_order": "ferrimagnetic"}, "notes_on_the_results": {"notes": ["Another cut of this face gives 1.54 J/m², as the mean of its two sides.", "The remaining notes are on the crystal's structure and ground state.", "The ground state leaves out spin–orbit coupling, which is strong on Ru, and can change or remove the moments, and with them the order and any gap."]}, "run_times": {"this_property": ["The learned potential PET-OMat, first guess at the structure, which DFT may not use (20 atoms): 11 s on 4 vCPUs (AMD EPYC).", "The learned potential PET-OMat, screening and relaxations of candidate slabs, 4 runs: from 2.0 min (at most 96 atoms, 1 face) to 3.5 min (at most 137 atoms, 5 faces) on 16 vCPUs (AMD EPYC), summing to 9.8 min.", "r²SCAN relaxation in a fixed cell, 2 runs (spin-polarised, cell with vacuum, 6 steps): 3.4 min (60 atoms, 25 k-points) and 4.0 min (40 atoms, 36 k-points) on 16 vCPUs.", "r²SCAN single point, 2 runs (spin-polarised): 98 s (20 atoms, 1,053 k-points) and 9.7 min (60 atoms, 64 k-points, cell with vacuum) on 16 vCPUs.", "r²SCAN single point, 2 runs (spin-polarised): 8 s (20 atoms, 1,152 k-points) and 9 s (40 atoms, 81 k-points, cell with vacuum) on one H100 GPU.", "r²SCAN relaxation in a fixed cell (40 atoms, 36 k-points, spin-polarised, cell with vacuum, 6 steps): 3.5 min on 16 vCPUs (AMD EPYC).", "r²SCAN single point, 3 runs (spin-polarised): from 4.2 min (20 atoms, 1,188 k-points) to 12 min (80 atoms, 54 k-points, cell with vacuum) on 16 vCPUs (AMD EPYC), summing to 22 min.", "r²SCAN relaxation in a fixed cell (80 atoms, 24 k-points, spin-polarised, cell with vacuum, 9 steps): 2.5 h on 16 vCPUs (Intel Xeon).", "Together these used 54 vCPU-hours and 17 s of an H100.", "These runs were for 4 cuts of its faces together."]}}